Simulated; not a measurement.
{"formula": "LaYMg2", "space_group": "P4/mmm", "property": "plasma frequency and Fermi velocity", "method": {"name": "r²SCAN", "program": "The DFT code and BoltzTraP2 26.3.1", "known_error": "In our tests on 28 metals, its plasma frequencies missed the measured ones by 13% in the median and were mostly too high, most of all in the magnets Fe and FeSn, at 1.7 and 2.6 times the measured."}, "notes": ["BoltzTraP2 interpolated the bands from 405 irreducible k-points. The sums over the Fermi surface are at 300 K, without spin–orbit coupling. The plasma frequency is Drude's, unscreened. All electrons are taken to have one mean free path λ, which isn't calculated. Correlations that make electrons heavier are left out.", "These are the figures of the magnetic order that is given, and can change much with that order."], "caution": "The crystal's structure or ground state is in some doubt; see the notes after the results.", "values": {"plasma_frequency_eV": 2.84, "rms_fermi_velocity_1e5_m_per_s": 2.86, "resistivity_times_mean_free_path_1e-16_ohm_m2": 19.2, "lowest_plasma_frequency_eV": 2.83, "highest_plasma_frequency_eV": 2.85, "resistivity_times_mean_free_path_along_best_axis_1e-16_ohm_m2": 18.1, "resistivity_times_mean_free_path_along_worst_axis_1e-16_ohm_m2": 22.0, "spin_polarisation_of_current_percent": 4}, "structure": {"cell": {"a": 3.853, "c": 7.962}, "sites": [["La", "1a", 0, 0, 0], ["Y", "1b", 0, 0, 0.5], ["Mg", "2h", 0.5, 0.5, 0.2682]], "relaxed_in": "r²SCAN", "starting_structure": "a calculated one from the Alexandria database"}, "ground_state": {"method": "r²SCAN", "program": "dft", "energy_above_hull_meV_per_atom": 11, "magnetic_order": "ferrimagnetic", "kind_of_order_is_decided_in_this_method": false}, "notes_on_the_results": {"notes": ["The plasma frequency is 2.85 eV in the ab plane and 2.83 along c, with a root mean square of 2.84.", "The resistivity times λ is 18.1 × 10⁻¹⁶ Ω m² in the ab plane and 22.0 along c, with a harmonic mean of 19.2.", "The mean plasma frequency is 2.04 eV for the spin of the positive moments and 1.97 eV for the spin of the negative moments, which add in squares. In these sums the two spins have 0.54 and 0.57 states per eV and atom, with root-mean-square velocities of 2.95 and 2.78 × 10⁵ m/s. With one relaxation time, the current's spin polarisation is 4%, in favour of the spin of the positive moments.", "The remaining notes are on the crystal's structure and ground state.", "Another structure of this formula, one from the Materials Project in space group Fm-3m, lies 8 meV per atom below the crystal.", "The magnetic order is undecided, since the lowest states are too close to rank with confidence. DFT often gives a metal weak moments that the real one lacks, so this one's may not be real."]}, "run_times": {"this_property": ["r²SCAN single point with band energies, 5 runs (4 atoms, 1,728 k-points, spin-polarised): from 10 s (bands at 175 k-points) to 18 s (bands at 320 k-points) on 16 vCPUs, summing to 67 s.", "BoltzTraP2, band interpolation and Boltzmann transport, 3 runs (4 atoms, 10 bands): from 6 s (72 irreducible k-points) to 7 s (405 irreducible k-points) on 4 vCPUs (AMD EPYC), summing to 20 s.", "Together these used 19 vCPU-minutes."]}}